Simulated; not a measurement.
{"formula": "HgCd4O5", "space_group": "I4/m", "property": "orbital make-up of the electronic states", "method": {"name": "r²SCAN, with Löwdin's projections of the states", "program": "our DFT code", "known_error": "In our tests on 61 crystals, our DFT code and VASP agreed within 0.05 eV on a centre and 1 point on a share nine times in ten, but another choice of orbitals often changes a share by 10 to 60% of itself, and typically moves a centre by 0.1 eV, or by 0.3 for an early metal's d and 0.7 for a metal's p."}, "notes": ["Our DFT code projects the states on free atoms' orbitals, made orthogonal by Löwdin's method, and our own script averages over energy, so counts and shares are approximate.", "A shell's centre is the mean energy of the middle 80% of its filled states, over all its element's atoms, and its marks are the means around their 10% and 90% points. Its count includes its share of the bonds, so a formally empty shell has one too.", "What a shell has below the lowest energy that is counted, as in the 2s bands of N, O and F, is left out, so its count can be short.", "In our tests against measurement (in arXiv:1505.05245 and arXiv:2007.11150), r²SCAN put the d states of Zn and Cd 1.6 to 3.2 eV too high.", "Energies are from the Fermi level, and states are counted down to −12 eV, or −17 for Hg 5d and Cd 4d. A shell may have gaps between its marks, so its centre is a mean and needn't be a level. Weight in a distant band can pull a mark far out, and the centre too.", "Densities of states are of both spins, and are converged to about 5%, except beside narrow peaks and in dips. Those at the Fermi level are averaged over about 0.1 eV, so beside a steep edge they take in its tail.", "The rest of the states lies in shells that aren't named, such as most elements' outer s, or in no orbital, as between the atoms. Most metals' empty p shells aren't projected on, so their neighbours' counts and shares take in part of that weight.", "These states are calculated without spin–orbit coupling, which would split Hg 5d."], "values": {"filled_shells": {"Hg 5d": {"electrons_per_atom": 9.9, "centre_eV": -5.52, "lower_mark_eV": -6.6, "upper_mark_eV": -3.1}, "Cd 4d": {"electrons_per_atom": 9.9, "centre_eV": -7.02, "lower_mark_eV": -7.5, "upper_mark_eV": -5.5}, "O 2p": {"electrons_per_atom": 5.3, "centre_eV": -2.43, "lower_mark_eV": -6.1, "upper_mark_eV": -0.6}}, "states_at_the_fermi_level_per_eV_per_atom": null, "mean_states_per_eV_per_atom_in_ranges_from_the_fermi_level": {"−1.5 to 0 eV": 0.65, "−0.3 to 0 eV": 0.33, "0 to 0.3 eV": 0.014, "0 to 1.5 eV": 0.02}, "shares_at_the_fermi_level_percent": {"O 2p": 77, "Hg 5d": 13, "Cd 4d": 5, "the rest": 5}, "states_at_the_fermi_level_per_eV_per_atom_of_its_element": null}, "structure": {"cell": {"a": 7.514, "c": 4.711}, "sites": [["Hg", "2a", 0, 0, 0], ["Cd", "8h", 0.1989, 0.3969, 0], ["O", "2b", 0, 0, 0.5], ["O", "8h", 0.1061, 0.6912, 0]], "relaxed_in": "r²SCAN", "starting_structure": "a calculated one from the Alexandria database"}, "ground_state": {"method": "r²SCAN", "program": "our DFT code", "energy_above_hull_meV_per_atom": 46, "magnetic_order": "none"}, "notes_on_the_results": {"notes": ["No value is given for the states at the Fermi level, since the states vary too steeply with energy there for an average to describe them.", "Within 1.5 eV of the Fermi level the density of states, per eV and atom and averaged over about 0.1 eV, is highest (0.93) at the lower end of that range. Within 1.5 eV of the Fermi level it is lowest (0.009) at +0.25 eV."]}, "run_times": {"this_property": ["Our DFT code, r²SCAN single point with density of states (10 atoms, 9×9×9 k-mesh, 17×17×17 k-mesh for the density of states): 32 s on 16 vCPUs (Intel Xeon)."]}}